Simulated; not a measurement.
{"material": "amorphous AlScO₃ on 4H-SiC", "family": "amorphous insulators on GaN and silicon carbide", "design": {"channel": "4H-SiC", "host": "Al", "guest": "Sc", "share": 0.5, "nitrogen": 0}, "what": "one periodic stack of amorphous AlScO₃ and 4H-SiC(0001), with two interfaces", "formula": "Al21Sc21C120H24O75Si120", "method": "Quenched from the melt with the learned potential PET-MAD, and partly relaxed in r²SCAN with the channel's inner planes held. The barriers use this stack's line-up, HSE06 edges for the channel, and dielectric-dependent PBE0 edges for the vibrating glass. The channel is two mirrored halves, whose backs are capped with hydrogen and face each other across a gap.", "check_against_measurements": {"summary": "Barriers for holes were compared with 18 photoemission values from three groups, mostly of simple oxides on GaN. A change of insulator within one group's values was 0.63 eV off, against 1.03 eV for predicting no change, but among the metal oxides alone it was hardly better than predicting no change. Barriers for electrons failed the same check (1.6 eV off, no better than no change), and oxynitrides, the interface's own dipole and the other properties are unchecked.", "properties": {"barrier for holes": {"bar": "missed, with an error in a change of 0.63 eV, where 0.5 was allowed and predicting no change gives 1.03", "least_change_taken_as_resolved": "0.65 eV"}}, "failed": {"barrier for electrons": "an error in a change of 1.63 eV, against a bar of 0.50 and 1.60 for predicting no change"}}, "caveats": ["The hybrid's gaps of these glasses can miss those of real films by about 2 eV either way. Silica's is 9.9 eV against a measured 8.9 (Afanas'ev and Stesmans, 2000), and MgO's barriers on GaN are 2.3 eV for holes and 0.1 for electrons, against a measured 1.2 and 2.8 (Supardan and colleagues, 2019)."], "caution": "Some of these results are doubtful; see the notes after them.", "against_photoemission": "This very pair wasn't compared. In the check's Al₂O₃ on 4H-SiC, the insulator's conduction edge over the channel's valence edge is 0.82 eV below one group's measured value, and the barrier for holes is 0.71 eV above one group's measured value. In the check's Al₂Hf₂O₇ on 4H-SiC, the insulator's conduction edge over the channel's valence edge is 0.24 eV below one group's measured value, and the barrier for holes is 1.01 eV above one group's measured value. This design may miss by another amount.", "quench_ps": 13.8, "barriers_ev": {"electrons": 1.065, "holes": 2.327}, "r2scan_gap_at_one_k_point_ev": 2.727, "largest_force_left_ev_angstrom": 0.116, "structure_from_learned_potential": {"lattice_angstrom": [[9.228, 5.328, 0.0], [-9.228, 5.328, 0.0], [0.0, 0.0, 43.193]], "sites_fractional": [["Si", 0.9998, 0.504, 0.6361], ["Si", 0.1672, 0.8346, 0.6344], ["Si", 0.9959, 0.9952, 0.6354], ["Si", 0.1684, 0.3353, 0.6368], ["Si", 0.3306, 0.664, 0.635], ["Si", 0.3355, 0.1644, 0.6349], ["Si", 0.499, 0.5008, 0.6342], ["Si", 0.6628, 0.8347, 0.6349], ["Si", 0.4988, 0.0003, 0.6334], ["Si", 0.6654, 0.3353, 0.6343], ["Si", 0.8372, 0.6661, 0.6327], ["Si", 0.8329, 0.1704, 0.6372], ["C", 0.167, 0.6676, 0.6203], ["C", 0.3335, 0.9999, 0.6192], ["C", 0.166, 0.1653, 0.6223], ["C", 0.333, 0.5, 0.62], ["C", 0.4971, 0.8322, 0.6203], ["C", 0.4984, 0.3337, 0.62], ["C", 0.6678, 0.6689, 0.6207], ["C", 0.8317, 0.0015, 0.6214], ["C", 0.6666, 0.1682, 0.6204], ["C", 0.8324, 0.4982, 0.6195], ["C", 0.0011, 0.8339, 0.6192], ["C", 0.001, 0.3352, 0.622], ["Si", 0.1666, 0.6666, 0.5765], ["Si", 0.3333, 1.0, 0.5759], ["Si", 0.1664, 0.1665, 0.5772], ["Si", 0.3328, 0.4998, 0.5764], ["Si", 0.4993, 0.8329, 0.5762], ["Si", 0.4994, 0.3332, 0.5762], ["Si", 0.6668, 0.6673, 0.5764], ["Si", 0.8331, 0.0006, 0.5769], ["Si", 0.6671, 0.1672, 0.5765], ["Si", 0.8332, 0.4992, 0.576], ["Si", 0.0004, 0.8337, 0.5759], ["Si", 0.0001, 0.3336, 0.5774], ["C", 0.1667, 0.5, 0.5617], ["C", 0.3333, 0.8333, 0.5617], ["C", 0.1667, 1.0, 0.5617], ["C", 0.3333, 0.3333, 0.5617], ["C", 0.5, 0.6667, 0.5617], ["C", 0.5, 0.1667, 0.5617], ["C", 0.6667, 0.5, 0.5617], ["C", 0.8333, 0.8333, 0.5617], ["C", 0.6667, 1.0, 0.5617], ["C", 0.8333, 0.3333, 0.5617], ["C", 0.0, 0.6667, 0.5617], ["C", 0.0, 0.1667, 0.5617], ["Si", 0.1667, 0.5, 0.5179], ["Si", 0.3333, 0.8333, 0.5179], ["Si", 0.1667, 1.0, 0.5179], ["Si", 0.3333, 0.3333, 0.5179], ["Si", 0.5, 0.6667, 0.5179], ["Si", 0.5, 0.1667, 0.5179], ["Si", 0.6667, 0.5, 0.5179], ["Si", 0.8333, 0.8333, 0.5179], ["Si", 0.6667, 1.0, 0.5179], ["Si", 0.8333, 0.3333, 0.5179], ["Si", 0.0, 0.6667, 0.5179], ["Si", 0.0, 0.1667, 0.5179], ["C", 0.1667, 0.6667, 0.5033], ["C", 0.3333, 0.0, 0.5033], ["C", 0.1667, 0.1667, 0.5033], ["C", 0.3333, 0.5, 0.5033], ["C", 0.5, 0.8333, 0.5033], ["C", 0.5, 0.3333, 0.5033], ["C", 0.6667, 0.6667, 0.5033], ["C", 0.8333, 0.0, 0.5033], ["C", 0.6667, 0.1667, 0.5033], ["C", 0.8333, 0.5, 0.5033], ["C", 0.0, 0.8333, 0.5033], ["C", 0.0, 0.3333, 0.5033], ["Si", 0.1667, 0.6667, 0.4596], ["Si", 0.3333, 0.0, 0.4596], ["Si", 0.1667, 0.1667, 0.4596], ["Si", 0.3333, 0.5, 0.4596], ["Si", 0.5, 0.8333, 0.4596], ["Si", 0.5, 0.3333, 0.4596], ["Si", 0.6667, 0.6667, 0.4596], ["Si", 0.8333, 0.0, 0.4596], ["Si", 0.6667, 0.1667, 0.4596], ["Si", 0.8333, 0.5, 0.4596], ["Si", 0.0, 0.8333, 0.4596], ["Si", 0.0, 0.3333, 0.4596], ["C", 1.0, 0.5, 0.4451], ["C", 0.1667, 0.8333, 0.4451], ["C", 0.0, 0.0, 0.4451], ["C", 0.1667, 0.3333, 0.4451], ["C", 0.3333, 0.6667, 0.4451], ["C", 0.3333, 0.1667, 0.4451], ["C", 0.5, 0.5, 0.4451], ["C", 0.6667, 0.8333, 0.4451], ["C", 0.5, 1.0, 0.4451], ["C", 0.6667, 0.3333, 0.4451], ["C", 0.8333, 0.6667, 0.4451], ["C", 0.8333, 0.1667, 0.4451], ["Si", 1.0, 0.5, 0.4013], ["Si", 0.1667, 0.8333, 0.4013], ["Si", 0.0, 0.0, 0.4013], ["Si", 0.1667, 0.3333, 0.4013], ["Si", 0.3333, 0.6667, 0.4013], ["Si", 0.3333, 0.1667, 0.4013], ["Si", 0.5, 0.5, 0.4013], ["Si", 0.6667, 0.8333, 0.4013], ["Si", 0.5, 1.0, 0.4013], ["Si", 0.6667, 0.3333, 0.4013], ["Si", 0.8333, 0.6667, 0.4013], ["Si", 0.8333, 0.1667, 0.4013], ["C", 0.1667, 0.6667, 0.3867], ["C", 0.3333, 0.0, 0.3867], ["C", 0.1667, 0.1667, 0.3867], ["C", 0.3333, 0.5, 0.3867], ["C", 0.5, 0.8333, 0.3867], ["C", 0.5, 0.3333, 0.3867], ["C", 0.6667, 0.6667, 0.3867], ["C", 0.8333, 0.0, 0.3867], ["C", 0.6667, 0.1667, 0.3867], ["C", 0.8333, 0.5, 0.3867], ["C", 0.0, 0.8333, 0.3867], ["C", 0.0, 0.3333, 0.3867], ["H", 0.1667, 0.6667, 0.3619], ["H", 0.3333, 0.0, 0.3619], ["H", 0.1667, 0.1667, 0.3619], ["H", 0.3333, 0.5, 0.3619], ["H", 0.5, 0.8333, 0.3619], ["H", 0.5, 0.3333, 0.3619], ["H", 0.6667, 0.6667, 0.3619], ["H", 0.8333, 0.0, 0.3619], ["H", 0.6667, 0.1667, 0.3619], ["H", 0.8333, 0.5, 0.3619], ["H", 0.0, 0.8333, 0.3619], ["H", 0.0, 0.3333, 0.3619], ["Si", 0.0019, 0.5015, 0.999], ["Si", 0.1654, 0.8329, 0.0003], ["Si", 0.9976, 0.003, 0.9995], ["Si", 0.1681, 0.3347, 0.0012], ["Si", 0.3329, 0.6661, 0.9993], ["Si", 0.3333, 0.1669, 0.0018], ["Si", 0.5024, 0.4982, 0.9989], ["Si", 0.67, 0.8376, 0.9993], ["Si", 0.5014, 0.003, 0.9997], ["Si", 0.6658, 0.3325, 0.9996], ["Si", 0.8341, 0.6665, 0.9983], ["Si", 0.8295, 0.165, 0.9981], ["C", 0.1662, 0.666, 0.0147], ["C", 0.3336, 0.0002, 0.0149], ["C", 0.1664, 0.1669, 0.0148], ["C", 0.3366, 0.5006, 0.0143], ["C", 0.5005, 0.8343, 0.0132], ["C", 0.5011, 0.3336, 0.0149], ["C", 0.6672, 0.6674, 0.0132], ["C", 0.8329, 0.0028, 0.0147], ["C", 0.6676, 0.1683, 0.0144], ["C", 0.8342, 0.4999, 0.0132], ["C", 0.9979, 0.8345, 0.0136], ["C", 0.9982, 0.3326, 0.0134], ["Si", 0.1664, 0.6663, 0.0582], ["Si", 0.3335, 0.9999, 0.0584], ["Si", 0.1664, 0.1665, 0.0585], ["Si", 0.3344, 0.5003, 0.0581], ["Si", 0.5, 0.8335, 0.0577], ["Si", 0.5004, 0.3336, 0.0585], ["Si", 0.6667, 0.6669, 0.0576], ["Si", 0.8332, 0.0007, 0.0582], ["Si", 0.6671, 0.167, 0.0581], ["Si", 0.8338, 0.5002, 0.0577], ["Si", 0.9991, 0.8334, 0.0578], ["Si", 0.9991, 0.333, 0.0578], ["C", 0.1667, 0.5, 0.0727], ["C", 0.3333, 0.8333, 0.0727], ["C", 0.1667, 1.0, 0.0727], ["C", 0.3333, 0.3333, 0.0727], ["C", 0.5, 0.6667, 0.0727], ["C", 0.5, 0.1667, 0.0727], ["C", 0.6667, 0.5, 0.0727], ["C", 0.8333, 0.8333, 0.0727], ["C", 0.6667, 1.0, 0.0727], ["C", 0.8333, 0.3333, 0.0727], ["C", 0.0, 0.6667, 0.0727], ["C", 0.0, 0.1667, 0.0727], ["Si", 0.1667, 0.5, 0.1166], ["Si", 0.3333, 0.8333, 0.1166], ["Si", 0.1667, 1.0, 0.1166], ["Si", 0.3333, 0.3333, 0.1166], ["Si", 0.5, 0.6667, 0.1166], ["Si", 0.5, 0.1667, 0.1166], ["Si", 0.6667, 0.5, 0.1166], ["Si", 0.8333, 0.8333, 0.1166], ["Si", 0.6667, 1.0, 0.1166], ["Si", 0.8333, 0.3333, 0.1166], ["Si", 0.0, 0.6667, 0.1166], ["Si", 0.0, 0.1667, 0.1166], ["C", 0.1667, 0.6667, 0.1312], ["C", 0.3333, 0.0, 0.1312], ["C", 0.1667, 0.1667, 0.1312], ["C", 0.3333, 0.5, 0.1312], ["C", 0.5, 0.8333, 0.1312], ["C", 0.5, 0.3333, 0.1312], ["C", 0.6667, 0.6667, 0.1312], ["C", 0.8333, 0.0, 0.1312], ["C", 0.6667, 0.1667, 0.1312], ["C", 0.8333, 0.5, 0.1312], ["C", 0.0, 0.8333, 0.1312], ["C", 0.0, 0.3333, 0.1312], ["Si", 0.1667, 0.6667, 0.1749], ["Si", 0.3333, 0.0, 0.1749], ["Si", 0.1667, 0.1667, 0.1749], ["Si", 0.3333, 0.5, 0.1749], ["Si", 0.5, 0.8333, 0.1749], ["Si", 0.5, 0.3333, 0.1749], ["Si", 0.6667, 0.6667, 0.1749], ["Si", 0.8333, 0.0, 0.1749], ["Si", 0.6667, 0.1667, 0.1749], ["Si", 0.8333, 0.5, 0.1749], ["Si", 0.0, 0.8333, 0.1749], ["Si", 0.0, 0.3333, 0.1749], ["C", 1.0, 0.5, 0.1893], ["C", 0.1667, 0.8333, 0.1893], ["C", 0.0, 0.0, 0.1893], ["C", 0.1667, 0.3333, 0.1893], ["C", 0.3333, 0.6667, 0.1893], ["C", 0.3333, 0.1667, 0.1893], ["C", 0.5, 0.5, 0.1893], ["C", 0.6667, 0.8333, 0.1893], ["C", 0.5, 1.0, 0.1893], ["C", 0.6667, 0.3333, 0.1893], ["C", 0.8333, 0.6667, 0.1893], ["C", 0.8333, 0.1667, 0.1893], ["Si", 1.0, 0.5, 0.2332], ["Si", 0.1667, 0.8333, 0.2332], ["Si", 0.0, 0.0, 0.2332], ["Si", 0.1667, 0.3333, 0.2332], ["Si", 0.3333, 0.6667, 0.2332], ["Si", 0.3333, 0.1667, 0.2332], ["Si", 0.5, 0.5, 0.2332], ["Si", 0.6667, 0.8333, 0.2332], ["Si", 0.5, 1.0, 0.2332], ["Si", 0.6667, 0.3333, 0.2332], ["Si", 0.8333, 0.6667, 0.2332], ["Si", 0.8333, 0.1667, 0.2332], ["C", 0.1667, 0.6667, 0.2478], ["C", 0.3333, 0.0, 0.2478], ["C", 0.1667, 0.1667, 0.2478], ["C", 0.3333, 0.5, 0.2478], ["C", 0.5, 0.8333, 0.2478], ["C", 0.5, 0.3333, 0.2478], ["C", 0.6667, 0.6667, 0.2478], ["C", 0.8333, 0.0, 0.2478], ["C", 0.6667, 0.1667, 0.2478], ["C", 0.8333, 0.5, 0.2478], ["C", 0.0, 0.8333, 0.2478], ["C", 0.0, 0.3333, 0.2478], ["H", 0.1667, 0.6667, 0.2725], ["H", 0.3333, 0.0, 0.2725], ["H", 0.1667, 0.1667, 0.2725], ["H", 0.3333, 0.5, 0.2725], ["H", 0.5, 0.8333, 0.2725], ["H", 0.5, 0.3333, 0.2725], ["H", 0.6667, 0.6667, 0.2725], ["H", 0.8333, 0.0, 0.2725], ["H", 0.6667, 0.1667, 0.2725], ["H", 0.8333, 0.5, 0.2725], ["H", 0.0, 0.8333, 0.2725], ["H", 0.0, 0.3333, 0.2725], ["Al", 0.6619, 0.1664, 0.9334], ["Sc", 0.0522, 0.8144, 0.7592], ["O", 0.6903, 0.8509, 0.9616], ["Sc", 0.2244, 0.7462, 0.7065], ["O", 0.8415, 0.3773, 0.7216], ["O", 0.408, 0.1091, 0.7842], ["O", 0.2355, 0.9186, 0.7312], ["O", 0.5147, 0.6935, 0.9048], ["Sc", 0.4195, 0.6653, 0.7575], ["Sc", 0.396, 0.4371, 0.8177], ["O", 0.6111, 0.1143, 0.7208], ["O", 0.974, 0.2537, 0.7417], ["O", 0.8517, 0.6763, 0.7836], ["O", 0.4486, 0.8313, 0.7277], ["O", 0.7403, 0.9516, 0.8345], ["O", 0.7569, 0.9984, 0.7213], ["Al", 0.1714, 0.4976, 0.9443], ["O", 0.8222, 0.1718, 0.6745], ["O", 0.7914, 0.3347, 0.9085], ["O", 0.2419, 0.9416, 0.856], ["Al", 0.7152, 0.5871, 0.8629], ["O", 0.0031, 0.2352, 0.8077], ["O", 0.1456, 0.6475, 0.8449], ["Sc", 0.3217, 0.9687, 0.936], ["Sc", 0.0313, 0.2242, 0.8685], ["O", 0.0524, 0.9724, 0.7943], ["O", 0.9945, 0.0262, 0.9621], ["O", 0.5778, 0.1974, 0.8558], ["O", 0.2247, 0.5609, 0.729], ["O", 0.3719, 0.324, 0.9091], ["Sc", 0.9511, 0.6329, 0.8187], ["O", 0.2694, 0.3193, 0.7823], ["Sc", 0.0963, 0.4415, 0.821], ["O", 0.3507, 0.1515, 0.6732], ["Sc", 0.5052, 0.0186, 0.7623], ["Al", 0.8223, 0.2009, 0.7154], ["O", 0.6538, 0.3243, 0.961], ["O", 0.729, 0.5732, 0.7194], ["O", 0.1756, 0.8052, 0.7973], ["O", 0.4158, 0.48, 0.7282], ["O", 0.5488, 0.4184, 0.7811], ["Al", 0.7944, 0.9112, 0.7502], ["O", 0.343, 0.8427, 0.9023], ["O", 0.0238, 0.0431, 0.8526], ["O", 0.3734, 0.233, 0.8336], ["O", 0.1697, 0.3436, 0.963], ["Sc", 0.1671, 0.0246, 0.7021], ["O", 0.5069, 0.0203, 0.9619], ["Al", 0.298, 0.4975, 0.6977], ["O", 0.9414, 0.8954, 0.7333], ["Sc", 0.0148, 0.461, 0.7486], ["O", 0.491, 0.2855, 0.7229], ["O", 0.1846, 0.3489, 0.6745], ["O", 0.65, 0.7341, 0.7464], ["O", 0.1689, 0.8365, 0.9631], ["Sc", 0.9971, 0.8964, 0.8876], ["O", 0.9869, 0.1433, 0.9103], ["O", 0.4665, 0.8474, 0.7915], ["Al", 0.5535, 0.4579, 0.706], ["Sc", 0.2379, 0.0261, 0.8146], ["Al", 0.2948, 0.7468, 0.8159], ["O", 0.013, 0.5025, 0.9599], ["O", 0.2276, 0.3942, 0.8499], ["Sc", 0.5681, 0.261, 0.8113], ["O", 0.6537, 0.3377, 0.6728], ["O", 0.3259, 0.6543, 0.6735], ["O", 0.651, 0.8352, 0.6736], ["O", 0.8062, 0.1506, 0.9595], ["O", 0.8271, 0.8634, 0.9114], ["O", 0.5335, 0.5249, 0.8548], ["O", 0.5014, 0.0048, 0.6721], ["O", 0.8592, 0.7587, 0.8455], ["O", 0.6745, 0.1534, 0.7939], ["Al", 0.3763, 0.3059, 0.7516], ["O", 0.3356, 0.1753, 0.9631], ["Al", 0.67, 0.6082, 0.7724], ["Sc", 0.8835, 0.5498, 0.9261], ["O", 0.9964, 0.5257, 0.6731], ["Al", 0.1939, 0.7746, 0.8764], ["Al", 0.8206, 0.0085, 0.9332], ["O", 0.5617, 0.659, 0.8001], ["Sc", 0.3693, 0.4961, 0.8878], ["O", 0.5158, 0.4849, 0.9604], ["Al", 0.5219, 0.1797, 0.6944], ["Al", 0.5719, 0.812, 0.8205], ["Sc", 0.0678, 0.1673, 0.7684], ["Al", 0.901, 0.9296, 0.8225], ["O", 0.7811, 0.4734, 0.8463], ["O", 0.3173, 0.6478, 0.9621], ["O", 0.0291, 0.7152, 0.8968], ["Sc", 0.8018, 0.791, 0.697], ["O", 0.0202, 0.65, 0.7285], ["O", 0.8717, 0.2594, 0.8504], ["O", 0.838, 0.9974, 0.7849], ["O", 0.1821, 0.4652, 0.9058], ["O", 0.7202, 0.563, 0.9033], ["Sc", 0.3852, 0.1588, 0.8771], ["Al", 0.8094, 0.1307, 0.8132], ["Al", 0.7558, 0.3123, 0.8685], ["O", 0.2071, 0.1679, 0.7347], ["O", 0.8292, 0.6545, 0.9602], ["Al", 0.5904, 0.9406, 0.7], ["O", 0.2751, 0.5827, 0.7975], ["O", 0.4458, 0.7916, 0.8498], ["Sc", 0.6693, 0.6853, 0.9323], ["O", 0.8455, 0.6623, 0.6706], ["O", 0.1738, 0.8462, 0.6721], ["O", 0.1959, 0.0327, 0.9091], ["O", 0.4934, 0.5042, 0.6723], ["O", 0.9711, 0.4878, 0.7935], ["Al", 0.4907, 0.3161, 0.9402], ["Sc", 0.1617, 0.1774, 0.9345], ["Al", 0.8683, 0.5342, 0.7006], ["O", 0.66, 0.0109, 0.9107], ["O", 0.9852, 0.9714, 0.6734], ["O", 0.5002, 0.1725, 0.9171], ["Al", 0.5102, 0.8498, 0.8924]]}, "structure_after_r2scan": {"lattice_angstrom": [[9.228, 5.328, 0.0], [-9.228, 5.328, 0.0], [0.0, 0.0, 43.193]], "sites_fractional": [["Si", 0.9986, 0.5028, 0.6361], ["Si", 0.1666, 0.8322, 0.6346], ["Si", 0.0001, 0.9979, 0.6341], ["Si", 0.1674, 0.3332, 0.636], ["Si", 0.3301, 0.6622, 0.6343], ["Si", 0.3351, 0.1627, 0.6343], ["Si", 0.4967, 0.4986, 0.6337], ["Si", 0.6598, 0.8322, 0.6337], ["Si", 0.4973, 0.9974, 0.6335], ["Si", 0.6628, 0.3335, 0.6345], ["Si", 0.8342, 0.6644, 0.6341], ["Si", 0.8324, 0.168, 0.6374], ["C", 0.1659, 0.6657, 0.6202], ["C", 0.3326, 0.9977, 0.6192], ["C", 0.1673, 0.1655, 0.6212], ["C", 0.3319, 0.4985, 0.6194], ["C", 0.4956, 0.8311, 0.6196], ["C", 0.4978, 0.3325, 0.6198], ["C", 0.6661, 0.6668, 0.6206], ["C", 0.8318, 0.9999, 0.6213], ["C", 0.6655, 0.1667, 0.621], ["C", 0.8304, 0.4973, 0.6201], ["C", 0.9996, 0.8316, 0.6197], ["C", 0.9994, 0.3337, 0.6221], ["Si", 0.1665, 0.6663, 0.5765], ["Si", 0.3331, 0.9993, 0.5759], ["Si", 0.1669, 0.1666, 0.5767], ["Si", 0.3326, 0.4995, 0.5761], ["Si", 0.4988, 0.8328, 0.5759], ["Si", 0.4994, 0.333, 0.5761], ["Si", 0.6667, 0.6668, 0.5763], ["Si", 0.8332, 0.0003, 0.5768], ["Si", 0.6669, 0.1671, 0.5767], ["Si", 0.8327, 0.4992, 0.5763], ["Si", 0.0, 0.8328, 0.5761], ["Si", 0.9998, 0.3335, 0.5773], ["C", 0.1667, 0.5, 0.5617], ["C", 0.3333, 0.8333, 0.5617], ["C", 0.1667, 1.0, 0.5617], ["C", 0.3333, 0.3333, 0.5617], ["C", 0.5, 0.6667, 0.5617], ["C", 0.5, 0.1667, 0.5617], ["C", 0.6667, 0.5, 0.5617], ["C", 0.8333, 0.8333, 0.5617], ["C", 0.6667, 1.0, 0.5617], ["C", 0.8333, 0.3333, 0.5617], ["C", 0.0, 0.6667, 0.5617], ["C", 0.0, 0.1667, 0.5617], ["Si", 0.1667, 0.5, 0.5179], ["Si", 0.3333, 0.8333, 0.5179], ["Si", 0.1667, 1.0, 0.5179], ["Si", 0.3333, 0.3333, 0.5179], ["Si", 0.5, 0.6667, 0.5179], ["Si", 0.5, 0.1667, 0.5179], ["Si", 0.6667, 0.5, 0.5179], ["Si", 0.8333, 0.8333, 0.5179], ["Si", 0.6667, 1.0, 0.5179], ["Si", 0.8333, 0.3333, 0.5179], ["Si", 0.0, 0.6667, 0.5179], ["Si", 0.0, 0.1667, 0.5179], ["C", 0.1667, 0.6667, 0.5033], ["C", 0.3333, 0.0, 0.5033], ["C", 0.1667, 0.1667, 0.5033], ["C", 0.3333, 0.5, 0.5033], ["C", 0.5, 0.8333, 0.5033], ["C", 0.5, 0.3333, 0.5033], ["C", 0.6667, 0.6667, 0.5033], ["C", 0.8333, 0.0, 0.5033], ["C", 0.6667, 0.1667, 0.5033], ["C", 0.8333, 0.5, 0.5033], ["C", 0.0, 0.8333, 0.5033], ["C", 0.0, 0.3333, 0.5033], ["Si", 0.1667, 0.6667, 0.4596], ["Si", 0.3333, 0.0, 0.4596], ["Si", 0.1667, 0.1667, 0.4596], ["Si", 0.3333, 0.5, 0.4596], ["Si", 0.5, 0.8333, 0.4596], ["Si", 0.5, 0.3333, 0.4596], ["Si", 0.6667, 0.6667, 0.4596], ["Si", 0.8333, 0.0, 0.4596], ["Si", 0.6667, 0.1667, 0.4596], ["Si", 0.8333, 0.5, 0.4596], ["Si", 0.0, 0.8333, 0.4596], ["Si", 0.0, 0.3333, 0.4596], ["C", 1.0, 0.5, 0.4451], ["C", 0.1667, 0.8333, 0.4451], ["C", 0.0, 0.0, 0.4451], ["C", 0.1667, 0.3333, 0.4451], ["C", 0.3333, 0.6667, 0.4451], ["C", 0.3333, 0.1667, 0.4451], ["C", 0.5, 0.5, 0.4451], ["C", 0.6667, 0.8333, 0.4451], ["C", 0.5, 1.0, 0.4451], ["C", 0.6667, 0.3333, 0.4451], ["C", 0.8333, 0.6667, 0.4451], ["C", 0.8333, 0.1667, 0.4451], ["Si", 1.0, 0.5, 0.4013], ["Si", 0.1667, 0.8333, 0.4013], ["Si", 0.0, 0.0, 0.4013], ["Si", 0.1667, 0.3333, 0.4013], ["Si", 0.3333, 0.6667, 0.4013], ["Si", 0.3333, 0.1667, 0.4013], ["Si", 0.5, 0.5, 0.4013], ["Si", 0.6667, 0.8333, 0.4013], ["Si", 0.5, 1.0, 0.4013], ["Si", 0.6667, 0.3333, 0.4013], ["Si", 0.8333, 0.6667, 0.4013], ["Si", 0.8333, 0.1667, 0.4013], ["C", 0.1667, 0.6667, 0.3867], ["C", 0.3333, 0.0, 0.3867], ["C", 0.1667, 0.1667, 0.3867], ["C", 0.3333, 0.5, 0.3867], ["C", 0.5, 0.8333, 0.3867], ["C", 0.5, 0.3333, 0.3867], ["C", 0.6667, 0.6667, 0.3867], ["C", 0.8333, 0.0, 0.3867], ["C", 0.6667, 0.1667, 0.3867], ["C", 0.8333, 0.5, 0.3867], ["C", 0.0, 0.8333, 0.3867], ["C", 0.0, 0.3333, 0.3867], ["H", 0.1667, 0.6667, 0.3619], ["H", 0.3333, 0.0, 0.3619], ["H", 0.1667, 0.1667, 0.3619], ["H", 0.3333, 0.5, 0.3619], ["H", 0.5, 0.8333, 0.3619], ["H", 0.5, 0.3333, 0.3619], ["H", 0.6667, 0.6667, 0.3619], ["H", 0.8333, 0.0, 0.3619], ["H", 0.6667, 0.1667, 0.3619], ["H", 0.8333, 0.5, 0.3619], ["H", 0.0, 0.8333, 0.3619], ["H", 0.0, 0.3333, 0.3619], ["Si", 0.003, 0.5013, 0.9993], ["Si", 0.1653, 0.8326, 0.0005], ["Si", 0.9982, 0.0037, 0.9994], ["Si", 0.169, 0.3357, 0.0006], ["Si", 0.3341, 0.6672, 0.9999], ["Si", 0.3335, 0.1668, 0.0017], ["Si", 0.503, 0.4976, 0.999], ["Si", 0.6718, 0.8376, 0.9994], ["Si", 0.5024, 0.0028, 1.0], ["Si", 0.6663, 0.332, 0.9997], ["Si", 0.8359, 0.6655, 0.9985], ["Si", 0.8305, 0.1651, 0.9986], ["C", 0.1667, 0.6665, 0.0149], ["C", 0.334, 0.0001, 0.0148], ["C", 0.1671, 0.1677, 0.0145], ["C", 0.3373, 0.5007, 0.0143], ["C", 0.5021, 0.8347, 0.0134], ["C", 0.5013, 0.3329, 0.0149], ["C", 0.6683, 0.6669, 0.0131], ["C", 0.8339, 0.0029, 0.0149], ["C", 0.6683, 0.1683, 0.0145], ["C", 0.8348, 0.4991, 0.0134], ["C", 0.9985, 0.835, 0.0136], ["C", 0.9994, 0.3327, 0.0134], ["Si", 0.1663, 0.6663, 0.0582], ["Si", 0.3335, 0.9999, 0.0583], ["Si", 0.1664, 0.1667, 0.0583], ["Si", 0.3345, 0.5001, 0.058], ["Si", 0.5003, 0.8335, 0.0577], ["Si", 0.5003, 0.3333, 0.0584], ["Si", 0.6668, 0.6667, 0.0575], ["Si", 0.8333, 0.0006, 0.0582], ["Si", 0.6672, 0.167, 0.0581], ["Si", 0.8338, 0.4998, 0.0577], ["Si", 0.9991, 0.8335, 0.0577], ["Si", 0.9994, 0.3329, 0.0578], ["C", 0.1667, 0.5, 0.0727], ["C", 0.3333, 0.8333, 0.0727], ["C", 0.1667, 1.0, 0.0727], ["C", 0.3333, 0.3333, 0.0727], ["C", 0.5, 0.6667, 0.0727], ["C", 0.5, 0.1667, 0.0727], ["C", 0.6667, 0.5, 0.0727], ["C", 0.8333, 0.8333, 0.0727], ["C", 0.6667, 1.0, 0.0727], ["C", 0.8333, 0.3333, 0.0727], ["C", 0.0, 0.6667, 0.0727], ["C", 0.0, 0.1667, 0.0727], ["Si", 0.1667, 0.5, 0.1166], ["Si", 0.3333, 0.8333, 0.1166], ["Si", 0.1667, 1.0, 0.1166], ["Si", 0.3333, 0.3333, 0.1166], ["Si", 0.5, 0.6667, 0.1166], ["Si", 0.5, 0.1667, 0.1166], ["Si", 0.6667, 0.5, 0.1166], ["Si", 0.8333, 0.8333, 0.1166], ["Si", 0.6667, 1.0, 0.1166], ["Si", 0.8333, 0.3333, 0.1166], ["Si", 0.0, 0.6667, 0.1166], ["Si", 0.0, 0.1667, 0.1166], ["C", 0.1667, 0.6667, 0.1312], ["C", 0.3333, 0.0, 0.1312], ["C", 0.1667, 0.1667, 0.1312], ["C", 0.3333, 0.5, 0.1312], ["C", 0.5, 0.8333, 0.1312], ["C", 0.5, 0.3333, 0.1312], ["C", 0.6667, 0.6667, 0.1312], ["C", 0.8333, 0.0, 0.1312], ["C", 0.6667, 0.1667, 0.1312], ["C", 0.8333, 0.5, 0.1312], ["C", 0.0, 0.8333, 0.1312], ["C", 0.0, 0.3333, 0.1312], ["Si", 0.1667, 0.6667, 0.1749], ["Si", 0.3333, 0.0, 0.1749], ["Si", 0.1667, 0.1667, 0.1749], ["Si", 0.3333, 0.5, 0.1749], ["Si", 0.5, 0.8333, 0.1749], ["Si", 0.5, 0.3333, 0.1749], ["Si", 0.6667, 0.6667, 0.1749], ["Si", 0.8333, 0.0, 0.1749], ["Si", 0.6667, 0.1667, 0.1749], ["Si", 0.8333, 0.5, 0.1749], ["Si", 0.0, 0.8333, 0.1749], ["Si", 0.0, 0.3333, 0.1749], ["C", 1.0, 0.5, 0.1893], ["C", 0.1667, 0.8333, 0.1893], ["C", 0.0, 0.0, 0.1893], ["C", 0.1667, 0.3333, 0.1893], ["C", 0.3333, 0.6667, 0.1893], ["C", 0.3333, 0.1667, 0.1893], ["C", 0.5, 0.5, 0.1893], ["C", 0.6667, 0.8333, 0.1893], ["C", 0.5, 1.0, 0.1893], ["C", 0.6667, 0.3333, 0.1893], ["C", 0.8333, 0.6667, 0.1893], ["C", 0.8333, 0.1667, 0.1893], ["Si", 1.0, 0.5, 0.2332], ["Si", 0.1667, 0.8333, 0.2332], ["Si", 0.0, 0.0, 0.2332], ["Si", 0.1667, 0.3333, 0.2332], ["Si", 0.3333, 0.6667, 0.2332], ["Si", 0.3333, 0.1667, 0.2332], ["Si", 0.5, 0.5, 0.2332], ["Si", 0.6667, 0.8333, 0.2332], ["Si", 0.5, 1.0, 0.2332], ["Si", 0.6667, 0.3333, 0.2332], ["Si", 0.8333, 0.6667, 0.2332], ["Si", 0.8333, 0.1667, 0.2332], ["C", 0.1667, 0.6667, 0.2478], ["C", 0.3333, 0.0, 0.2478], ["C", 0.1667, 0.1667, 0.2478], ["C", 0.3333, 0.5, 0.2478], ["C", 0.5, 0.8333, 0.2478], ["C", 0.5, 0.3333, 0.2478], ["C", 0.6667, 0.6667, 0.2478], ["C", 0.8333, 0.0, 0.2478], ["C", 0.6667, 0.1667, 0.2478], ["C", 0.8333, 0.5, 0.2478], ["C", 0.0, 0.8333, 0.2478], ["C", 0.0, 0.3333, 0.2478], ["H", 0.1667, 0.6667, 0.2725], ["H", 0.3333, 0.0, 0.2725], ["H", 0.1667, 0.1667, 0.2725], ["H", 0.3333, 0.5, 0.2725], ["H", 0.5, 0.8333, 0.2725], ["H", 0.5, 0.3333, 0.2725], ["H", 0.6667, 0.6667, 0.2725], ["H", 0.8333, 0.0, 0.2725], ["H", 0.6667, 0.1667, 0.2725], ["H", 0.8333, 0.5, 0.2725], ["H", 0.0, 0.8333, 0.2725], ["H", 0.0, 0.3333, 0.2725], ["Al", 0.663, 0.1628, 0.9347], ["Sc", 0.0464, 0.8084, 0.7585], ["O", 0.697, 0.8511, 0.9619], ["Sc", 0.222, 0.7305, 0.7062], ["O", 0.8462, 0.3687, 0.7212], ["O", 0.3936, 0.0927, 0.7848], ["O", 0.2403, 0.9073, 0.731], ["O", 0.5192, 0.6853, 0.9098], ["Sc", 0.406, 0.6279, 0.7587], ["Sc", 0.3927, 0.4189, 0.8194], ["O", 0.6144, 0.1002, 0.7212], ["O", 0.9677, 0.2394, 0.7425], ["O", 0.8492, 0.6576, 0.7808], ["O", 0.4472, 0.8147, 0.7296], ["O", 0.727, 0.9294, 0.8331], ["O", 0.7523, 0.97, 0.7201], ["Al", 0.1767, 0.5046, 0.9445], ["O", 0.822, 0.164, 0.6748], ["O", 0.7902, 0.3262, 0.9085], ["O", 0.2417, 0.9249, 0.856], ["Al", 0.711, 0.5727, 0.8634], ["O", 0.9966, 0.2133, 0.8096], ["O", 0.1457, 0.6341, 0.8421], ["Sc", 0.321, 0.9678, 0.9371], ["Sc", 0.0247, 0.2024, 0.8653], ["O", 0.0395, 0.9611, 0.7934], ["O", 0.9954, 0.0295, 0.9618], ["O", 0.5721, 0.181, 0.8557], ["O", 0.2217, 0.5425, 0.7254], ["O", 0.3685, 0.3226, 0.9092], ["Sc", 0.9338, 0.6112, 0.8178], ["O", 0.2663, 0.3226, 0.7812], ["Sc", 0.0845, 0.4248, 0.8198], ["O", 0.3516, 0.1487, 0.6724], ["Sc", 0.4913, 0.0006, 0.7638], ["Al", 0.8214, 0.1912, 0.7158], ["O", 0.6541, 0.3219, 0.9609], ["O", 0.7161, 0.5367, 0.7218], ["O", 0.1444, 0.7919, 0.797], ["O", 0.4137, 0.4591, 0.7267], ["O", 0.5462, 0.4035, 0.7801], ["Al", 0.7771, 0.8816, 0.7517], ["O", 0.3452, 0.8428, 0.9051], ["O", 0.0208, 0.02, 0.8516], ["O", 0.3653, 0.2162, 0.8343], ["O", 0.1724, 0.3469, 0.9622], ["Sc", 0.1809, 0.0208, 0.7019], ["O", 0.5079, 0.0202, 0.9622], ["Al", 0.3063, 0.4897, 0.6955], ["O", 0.9278, 0.8762, 0.7329], ["Sc", 0.0213, 0.4527, 0.75], ["O", 0.4805, 0.2604, 0.7229], ["O", 0.1839, 0.3416, 0.6734], ["O", 0.636, 0.7036, 0.7524], ["O", 0.166, 0.8352, 0.9633], ["Sc", 0.0017, 0.8782, 0.8878], ["O", 0.9907, 0.1484, 0.9091], ["O", 0.4388, 0.8421, 0.7975], ["Al", 0.5476, 0.43, 0.7029], ["Sc", 0.2219, 0.0117, 0.8166], ["Al", 0.2557, 0.7241, 0.8083], ["O", 0.0149, 0.5019, 0.9602], ["O", 0.2202, 0.386, 0.849], ["Sc", 0.5603, 0.2416, 0.8117], ["O", 0.6442, 0.3338, 0.6736], ["O", 0.3292, 0.651, 0.6726], ["O", 0.645, 0.8315, 0.6722], ["O", 0.8089, 0.1509, 0.9601], ["O", 0.8385, 0.8638, 0.9118], ["O", 0.5306, 0.5117, 0.8557], ["O", 0.4991, 0.9974, 0.6725], ["O", 0.8495, 0.7385, 0.8438], ["O", 0.6623, 0.1338, 0.7934], ["Al", 0.3719, 0.2923, 0.7521], ["O", 0.3351, 0.174, 0.9629], ["Al", 0.6833, 0.5668, 0.7615], ["Sc", 0.886, 0.5405, 0.9262], ["O", 0.9947, 0.5275, 0.673], ["Al", 0.207, 0.7582, 0.876], ["Al", 0.8282, 0.0092, 0.9339], ["O", 0.4854, 0.63, 0.8041], ["Sc", 0.3712, 0.5044, 0.8878], ["O", 0.518, 0.4829, 0.9607], ["Al", 0.5235, 0.1648, 0.6947], ["Al", 0.5414, 0.7926, 0.8253], ["Sc", 0.0606, 0.1531, 0.7692], ["Al", 0.8876, 0.9089, 0.8225], ["O", 0.7718, 0.4557, 0.8469], ["O", 0.3201, 0.6525, 0.9627], ["O", 0.0356, 0.701, 0.8956], ["Sc", 0.8218, 0.8309, 0.6929], ["O", 0.0209, 0.6404, 0.7292], ["O", 0.8615, 0.2407, 0.8497], ["O", 0.8283, 0.988, 0.7834], ["O", 0.1936, 0.4939, 0.9054], ["O", 0.7264, 0.5604, 0.9037], ["Sc", 0.3824, 0.1453, 0.8777], ["Al", 0.7982, 0.1103, 0.8124], ["Al", 0.7502, 0.2961, 0.8688], ["O", 0.2014, 0.1467, 0.7369], ["O", 0.8342, 0.6509, 0.9605], ["Al", 0.5831, 0.9253, 0.7011], ["O", 0.2173, 0.5683, 0.786], ["O", 0.4462, 0.7697, 0.8594], ["Sc", 0.6803, 0.684, 0.9339], ["O", 0.8355, 0.6633, 0.6725], ["O", 0.1738, 0.8412, 0.6724], ["O", 0.1946, 0.0281, 0.9085], ["O", 0.4863, 0.4957, 0.672], ["O", 0.9418, 0.4551, 0.7944], ["Al", 0.4898, 0.3152, 0.9401], ["Sc", 0.163, 0.1784, 0.9339], ["Al", 0.8703, 0.5277, 0.7021], ["O", 0.6643, 0.0071, 0.9125], ["O", 0.001, 0.9855, 0.6725], ["O", 0.5006, 0.1716, 0.9172], ["Al", 0.5112, 0.8409, 0.8979]]}, "definitions": "The barrier for holes is the channel's valence edge less the insulator's, and that for electrons is the insulator's conduction edge less the channel's. By our own rule, the glass's valence edge passes over one filled level for every 20 anions, which in oxides usually puts it 0.2 to 0.7 eV under the highest, and with nitrogen can put it further. Its conduction edge passes over up to as many empty levels that are spread over fewer than ten atoms.", "notes_on_the_results": {"known_limit": "Against 12 measured cases on GaN and SiC, ten of this method's conduction edges were within about 0.8 eV, as often high as low. MgO's was about 3 eV too low, and that of an oxide of Al and Ti 1.5 eV too high. So a change in the barrier for electrons between insulators was no better than predicting none. "}, "run_times": ["r²SCAN and HSE06 on the channel's crystal (8 atoms): 8 s on 16 vCPUs (Intel Xeon).", "melt, quench and vibrations of the glass with PET-MAD, 6 runs (115 atoms): 2,733 to 3,621 s each on 4 vCPUs (AMD EPYC).", "r²SCAN relaxation of the glass in the DFT code, 6 runs (115 atoms): 91 to 997 s each on 16 vCPUs (AMD EPYC, Intel Xeon).", "levels of the glass in the DFT code, once with HSE06 and twice with dielectric-dependent PBE0, 6 runs (115 atoms): 231 to 349 s each on 16 vCPUs (AMD EPYC, Intel Xeon).", "melt and quench of the insulator on the channel with PET-MAD, 10 runs (285 atoms): 828 to 1,966 s each on 16 vCPUs (AMD EPYC, Intel Xeon).", "r²SCAN relaxation of the stack in the DFT code, 10 runs (381 atoms): 165 to 398 s each on 16 vCPUs (AMD EPYC)."]}